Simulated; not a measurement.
{"material": "amorphous Ti₀.₆Ta₀.₄O₂.₂ on Si", "family": "amorphous insulators on silicon, germanium and other cubic channels", "design": {"channel": "Si", "host": "Ti", "guest": "Ta", "share": 0.4, "nitrogen": 0}, "what": "one periodic stack of amorphous Ti₀.₆Ta₀.₄O₂.₂ and Si(001), with two interfaces", "formula": "Ta14Ti21O93Si88", "method": "A stack is periodic, with two abrupt interfaces on Si(001), and has no native oxide, interlayer, hydrogen or fixed charge. The insulator has just enough extra anions to take the electrons of the faces' cut bonds. The insulator was melted and quenched between the faces by the learned potential PET-MAD, with every mass set to 25 u, under restraints that keep the channel whole, its back bonds free of anions, the anions apart and the film unpolarised. Then r²SCAN relaxed it for up to about eight steps at one k-point, with the channel's inner planes held, and lined up the two sides by the potentials at their atoms. The insulator's edges are medians over 6 cells of the glass alone, which PET-MAD quenched and r²SCAN relaxed. They are from PBE0 with 1/ε∞ of exact exchange, in one snapshot of PET-MAD's zero-point and 300 K vibrations. The channel's edges are HSE06's at r²SCAN's lattice, with the valence edge raised as spin–orbit coupling raises r²SCAN's. The code is our DFT code, but for the channel's lattice and spin–orbit shift and the glass's ε∞, which are VASP's.", "check_against_measurements": {"summary": "This method failed its check, against internal photoemission from one group on 12 channels and photoemission from seven groups on silicon. Between channels, a change in the insulator's conduction edge over the channel's valence edge was 0.68 eV off (root mean square), where 0.5 was allowed and predicting no change gives 0.70. A change of insulator was 0.69 eV off for electrons, against 0.64, and 0.87 for holes, against 0.92. Without silica, both were about twice as far off as predicting no change. Against internal photoemission, the conduction edges of insulators other than silica lay 0.5 eV too low on silicon, on average, and 0.5 eV too high on germanium. Barriers for holes were 0.7 eV too high on average, and Al₂O₃'s and HfO₂'s on silicon 0.9 to 2.3 eV too high. Nine of the alloy channels weren't compared, SiGe among them. The channel's gap, which the barrier for electrons subtracts, is unchecked, as are the density, the permittivity and the bonds.", "properties": {}}, "caveats": ["The potential feels no long-range field, and it sets where the ions near the interface end up, and so the interface's dipole. Melting eight pairs again in r²SCAN moved their mean barriers by up to 0.7 eV, and the standard errors leave that out.", "A stack has a gap if r²SCAN gives it over 0.3 eV at its one k-point. The others are averaged in, and the mean is unsound if they are the majority.", "By our own rule, a cell is partly crystallised if its cations' strongest Bragg peak is over half a perfect crystal's. Glassy ones have 0.15 to 0.4 of it, and some lie between.", "The hybrid's gaps of these glasses can miss those of real films by about 2 eV either way. Silica's is 9.9 eV against a measured 8.9 (Afanas'ev and Stesmans, 2000)."], "against_photoemission": "This very pair wasn't compared. In the check's TiO₂ on Si, the barrier for holes is 1.13 eV above one group's measured value. This design may miss by another amount.", "this_stack": {"electron_barrier_ev": 0.51, "hole_barrier_ev": 3.351, "r2scan_gap_at_one_k_point_ev": 0.408}, "mean_of_all_stacks": {"electron_barrier_ev": null, "hole_barrier_ev": null, "percent_with_a_gap": 40.0}, "partly_crystallised": false, "strongest_bragg_peak_of_the_cations": 0.206, "mean_atom_of_the_channel_faces": {"bonds_to_insulator_anions": 2.0, "bonds_to_insulator_cations": 0.0, "bonds_along_the_face": 0.0, "share_with_under_four_bonds": 0.0}, "largest_force_left_ev_angstrom": 0.519, "quench_ps": 13.8, "structure_from_learned_potential": {"lattice_angstrom": [[10.88, 0.0, 0.0], [0.0, 10.88, 0.0], [0.0, 0.0, 31.433]], "sites_fractional": [["Si", 0.0183, 0.0128, 0.4328], ["Si", 0.2209, 0.2233, 0.4342], ["Si", 0.9716, 0.459, 0.4319], ["Si", 0.271, 0.7714, 0.432], ["Si", 0.4727, 0.9817, 0.4379], ["Si", 0.7613, 0.2565, 0.4302], ["Si", 0.5163, 0.5054, 0.4404], ["Si", 0.7167, 0.7213, 0.4347], ["Si", 0.1234, 0.3684, 0.3896], ["Si", 0.3714, 0.1225, 0.3919], ["Si", 0.1272, 0.8745, 0.3887], ["Si", 0.3794, 0.6193, 0.3929], ["Si", 0.6195, 0.3737, 0.3903], ["Si", 0.8741, 0.1168, 0.389], ["Si", 0.6166, 0.8727, 0.3928], ["Si", 0.8716, 0.6206, 0.393], ["Si", 0.9975, 0.2457, 0.3457], ["Si", 0.2499, 0.0009, 0.3459], ["Si", 0.9975, 0.7466, 0.3481], ["Si", 0.25, 0.5001, 0.3482], ["Si", 0.4965, 0.2479, 0.3476], ["Si", 0.7449, 0.9941, 0.3475], ["Si", 0.4968, 0.7473, 0.3472], ["Si", 0.7484, 0.4977, 0.347], ["Si", 0.125, 0.125, 0.3029], ["Si", 0.375, 0.375, 0.3029], ["Si", 0.125, 0.625, 0.3029], ["Si", 0.375, 0.875, 0.3029], ["Si", 0.625, 0.125, 0.3029], ["Si", 0.875, 0.375, 0.3029], ["Si", 0.625, 0.625, 0.3029], ["Si", 0.875, 0.875, 0.3029], ["Si", 0.0, 0.0, 0.2596], ["Si", 0.25, 0.25, 0.2596], ["Si", 0.0, 0.5, 0.2596], ["Si", 0.25, 0.75, 0.2596], ["Si", 0.5, 0.0, 0.2596], ["Si", 0.75, 0.25, 0.2596], ["Si", 0.5, 0.5, 0.2596], ["Si", 0.75, 0.75, 0.2596], ["Si", 0.125, 0.375, 0.2163], ["Si", 0.375, 0.125, 0.2163], ["Si", 0.125, 0.875, 0.2163], ["Si", 0.375, 0.625, 0.2163], ["Si", 0.625, 0.375, 0.2163], ["Si", 0.875, 0.125, 0.2163], ["Si", 0.625, 0.875, 0.2163], ["Si", 0.875, 0.625, 0.2163], ["Si", 0.0, 0.25, 0.1731], ["Si", 0.25, 0.0, 0.1731], ["Si", 0.0, 0.75, 0.1731], ["Si", 0.25, 0.5, 0.1731], ["Si", 0.5, 0.25, 0.1731], ["Si", 0.75, 0.0, 0.1731], ["Si", 0.5, 0.75, 0.1731], ["Si", 0.75, 0.5, 0.1731], ["Si", 0.125, 0.125, 0.1298], ["Si", 0.375, 0.375, 0.1298], ["Si", 0.125, 0.625, 0.1298], ["Si", 0.375, 0.875, 0.1298], ["Si", 0.625, 0.125, 0.1298], ["Si", 0.875, 0.375, 0.1298], ["Si", 0.625, 0.625, 0.1298], ["Si", 0.875, 0.875, 0.1298], ["Si", 0.9984, 0.0026, 0.0884], ["Si", 0.2544, 0.2462, 0.0861], ["Si", 0.9983, 0.5016, 0.0867], ["Si", 0.2501, 0.7514, 0.0861], ["Si", 0.4979, 0.0018, 0.0843], ["Si", 0.7476, 0.2542, 0.0851], ["Si", 0.5034, 0.4974, 0.0865], ["Si", 0.745, 0.7548, 0.0876], ["Si", 0.1242, 0.3724, 0.046], ["Si", 0.379, 0.1267, 0.038], ["Si", 0.1213, 0.8793, 0.0453], ["Si", 0.3788, 0.625, 0.0448], ["Si", 0.6274, 0.3793, 0.0391], ["Si", 0.8792, 0.1301, 0.045], ["Si", 0.6238, 0.8772, 0.0416], ["Si", 0.8735, 0.6335, 0.0462], ["Si", 0.0227, 0.2323, 0.0009], ["Si", 0.2212, 0.0202, 0.0012], ["Si", 0.972, 0.7808, 0.0034], ["Si", 0.2657, 0.481, 0.0059], ["Si", 0.4785, 0.2807, 0.994], ["Si", 0.7719, 0.9912, 0.0032], ["Si", 0.5233, 0.723, 0.0006], ["Si", 0.7414, 0.5307, 0.0003], ["O", 0.2901, 0.7826, 0.6108], ["Ti", 0.8981, 0.8331, 0.5099], ["O", 0.4731, 0.2914, 0.8494], ["O", 0.9209, 0.6202, 0.7023], ["O", 0.1368, 0.9887, 0.634], ["O", 0.8819, 0.5154, 0.8043], ["O", 0.1513, 0.8781, 0.8355], ["Ta", 0.0423, 0.803, 0.802], ["O", 0.7031, 0.6478, 0.8632], ["O", 0.5288, 0.5271, 0.9085], ["Ti", 0.1994, 0.056, 0.8285], ["O", 0.1668, 0.4024, 0.8256], ["Ti", 0.6368, 0.0022, 0.9149], ["O", 0.044, 0.8883, 0.7515], ["O", 0.9675, 0.9537, 0.4769], ["O", 0.0081, 0.5153, 0.9006], ["O", 0.6378, 0.6335, 0.9833], ["O", 0.4854, 0.0959, 0.6959], ["Ti", 0.2295, 0.9524, 0.5902], ["Ta", 0.8402, 0.7632, 0.6816], ["Ti", 0.7257, 0.5651, 0.8135], ["O", 0.2614, 0.1874, 0.8557], ["O", 0.951, 0.8828, 0.6711], ["Ta", 0.5655, 0.3659, 0.8949], ["O", 0.029, 0.1089, 0.7116], ["Ti", 0.7582, 0.8891, 0.8457], ["O", 0.1898, 0.7153, 0.4709], ["O", 0.9715, 0.2953, 0.958], ["O", 0.1036, 0.6427, 0.7951], ["O", 0.023, 0.721, 0.9597], ["O", 0.3305, 0.9919, 0.792], ["O", 0.7182, 0.192, 0.4744], ["Ta", 0.4701, 0.907, 0.8216], ["O", 0.1845, 0.7926, 0.6913], ["O", 0.9392, 0.4611, 0.6338], ["O", 0.9224, 0.2822, 0.8709], ["Ta", 0.2891, 0.6772, 0.666], ["O", 0.4298, 0.2349, 0.773], ["Ti", 0.1147, 0.6233, 0.9266], ["O", 0.9876, 0.3519, 0.5677], ["O", 0.6413, 0.4332, 0.8316], ["O", 0.7355, 0.3038, 0.6433], ["O", 0.1996, 0.1905, 0.7774], ["O", 0.201, 0.5334, 0.9634], ["O", 0.4792, 0.7752, 0.8733], ["O", 0.0858, 0.4266, 0.7426], ["O", 0.4767, 0.2191, 0.5461], ["O", 0.7167, 0.0641, 0.9628], ["O", 0.8727, 0.8857, 0.9893], ["Ti", 0.8176, 0.3541, 0.5904], ["Ta", 0.7497, 0.2633, 0.7011], ["O", 0.3706, 0.8745, 0.4501], ["O", 0.6435, 0.9575, 0.637], ["O", 0.4062, 0.5879, 0.6274], ["Ti", 0.585, 0.2994, 0.7968], ["O", 0.4659, 0.4317, 0.4789], ["Ta", 0.482, 0.9657, 0.6565], ["O", 0.7699, 0.7843, 0.478], ["O", 0.4072, 0.7498, 0.7952], ["O", 0.6194, 0.6158, 0.4496], ["O", 0.3393, 0.9549, 0.8673], ["O", 0.7277, 0.3415, 0.9046], ["O", 0.9038, 0.3334, 0.7078], ["O", 0.5191, 0.0515, 0.4807], ["O", 0.386, 0.0044, 0.6101], ["Ta", 0.8781, 0.1558, 0.8357], ["O", 0.1108, 0.561, 0.5664], ["O", 0.1522, 0.8552, 0.548], ["Ti", 0.3877, 0.0898, 0.7453], ["O", 0.7429, 0.0984, 0.7186], ["O", 0.6445, 0.8365, 0.8065], ["O", 0.534, 0.9966, 0.7678], ["O", 0.8434, 0.8645, 0.5614], ["Ta", 0.4431, 0.6029, 0.7683], ["O", 0.2362, 0.0951, 0.553], ["Ti", 0.3006, 0.3021, 0.8153], ["O", 0.3931, 0.4656, 0.7968], ["Ti", 0.0542, 0.2431, 0.7435], ["O", 0.737, 0.8331, 0.7231], ["O", 0.8618, 0.3622, 0.443], ["O", 0.7317, 0.2516, 0.558], ["O", 0.2602, 0.2696, 0.4822], ["O", 0.6949, 0.8434, 0.9067], ["O", 0.6158, 0.5981, 0.7683], ["Ta", 0.1096, 0.9575, 0.6948], ["O", 0.5773, 0.0047, 0.8564], ["O", 0.2345, 0.7305, 0.9067], ["O", 0.8079, 0.4975, 0.5575], ["O", 0.3677, 0.381, 0.9912], ["O", 0.5615, 0.7749, 0.5758], ["O", 0.9455, 0.2449, 0.7844], ["Ti", 0.005, 0.477, 0.6855], ["O", 0.4342, 0.8156, 0.6775], ["Ti", 0.4161, 0.692, 0.5841], ["Ti", 0.7025, 0.9682, 0.7561], ["O", 0.1556, 0.561, 0.6555], ["O", 0.705, 0.2046, 0.8125], ["O", 0.9798, 0.6849, 0.5178], ["O", 0.025, 0.4734, 0.4809], ["O", 0.2569, 0.9414, 0.9589], ["O", 0.8005, 0.0407, 0.8758], ["O", 0.3611, 0.5999, 0.7161], ["O", 0.464, 0.747, 0.9532], ["Ti", 0.1737, 0.7032, 0.5283], ["O", 0.1232, 0.1269, 0.9872], ["O", 0.8148, 0.9953, 0.7973], ["O", 0.818, 0.4904, 0.9593], ["O", 0.6576, 0.0068, 0.5524], ["O", 0.0331, 0.0751, 0.8343], ["O", 0.7593, 0.7424, 0.6312], ["Ti", 0.8992, 0.3918, 0.9181], ["O", 0.3316, 0.6546, 0.537], ["O", 0.2628, 0.0262, 0.7111], ["O", 0.49, 0.973, 0.9356], ["O", 0.1184, 0.3352, 0.6604], ["O", 0.247, 0.3483, 0.5785], ["O", 0.6444, 0.3393, 0.7397], ["Ta", 0.6218, 0.1434, 0.5226], ["Ti", 0.5912, 0.6917, 0.9036], ["Ti", 0.1187, 0.4154, 0.613], ["O", 0.8951, 0.7935, 0.834], ["Ta", 0.9702, 0.5115, 0.5358], ["O", 0.5146, 0.2679, 0.9433], ["Ti", 0.0496, 0.4838, 0.7961], ["Ta", 0.3077, 0.2401, 0.5386], ["O", 0.117, 0.1197, 0.4458], ["Ti", 0.6934, 0.8639, 0.5902], ["Ta", 0.352, 0.8593, 0.9171]]}, "structure_after_r2scan": {"lattice_angstrom": [[10.88, 0.0, 0.0], [0.0, 10.88, 0.0], [0.0, 0.0, 31.433]], "sites_fractional": [["Si", 0.019, 0.0168, 0.4306], ["Si", 0.2163, 0.2265, 0.4296], ["Si", 0.9711, 0.4663, 0.4283], ["Si", 0.2743, 0.7781, 0.4326], ["Si", 0.4785, 0.9866, 0.438], ["Si", 0.7722, 0.2574, 0.4274], ["Si", 0.5101, 0.5031, 0.4401], ["Si", 0.7119, 0.7156, 0.4354], ["Si", 0.1205, 0.372, 0.3866], ["Si", 0.3724, 0.1231, 0.3916], ["Si", 0.1276, 0.8744, 0.3891], ["Si", 0.3759, 0.6202, 0.3945], ["Si", 0.6187, 0.3704, 0.3921], ["Si", 0.877, 0.1169, 0.3862], ["Si", 0.6175, 0.8719, 0.3938], ["Si", 0.8665, 0.6229, 0.3918], ["Si", 0.9976, 0.2466, 0.3438], ["Si", 0.2502, 0.0004, 0.3458], ["Si", 0.9971, 0.7475, 0.3478], ["Si", 0.2511, 0.502, 0.3474], ["Si", 0.4969, 0.2479, 0.3473], ["Si", 0.7444, 0.9923, 0.347], ["Si", 0.4968, 0.7467, 0.3478], ["Si", 0.7452, 0.4962, 0.347], ["Si", 0.125, 0.125, 0.3029], ["Si", 0.375, 0.375, 0.3029], ["Si", 0.125, 0.625, 0.3029], ["Si", 0.375, 0.875, 0.3029], ["Si", 0.625, 0.125, 0.3029], ["Si", 0.875, 0.375, 0.3029], ["Si", 0.625, 0.625, 0.3029], ["Si", 0.875, 0.875, 0.3029], ["Si", 0.0, 0.0, 0.2596], ["Si", 0.25, 0.25, 0.2596], ["Si", 0.0, 0.5, 0.2596], ["Si", 0.25, 0.75, 0.2596], ["Si", 0.5, 0.0, 0.2596], ["Si", 0.75, 0.25, 0.2596], ["Si", 0.5, 0.5, 0.2596], ["Si", 0.75, 0.75, 0.2596], ["Si", 0.125, 0.375, 0.2163], ["Si", 0.375, 0.125, 0.2163], ["Si", 0.125, 0.875, 0.2163], ["Si", 0.375, 0.625, 0.2163], ["Si", 0.625, 0.375, 0.2163], ["Si", 0.875, 0.125, 0.2163], ["Si", 0.625, 0.875, 0.2163], ["Si", 0.875, 0.625, 0.2163], ["Si", 0.0, 0.25, 0.1731], ["Si", 0.25, 0.0, 0.1731], ["Si", 0.0, 0.75, 0.1731], ["Si", 0.25, 0.5, 0.1731], ["Si", 0.5, 0.25, 0.1731], ["Si", 0.75, 0.0, 0.1731], ["Si", 0.5, 0.75, 0.1731], ["Si", 0.75, 0.5, 0.1731], ["Si", 0.125, 0.125, 0.1298], ["Si", 0.375, 0.375, 0.1298], ["Si", 0.125, 0.625, 0.1298], ["Si", 0.375, 0.875, 0.1298], ["Si", 0.625, 0.125, 0.1298], ["Si", 0.875, 0.375, 0.1298], ["Si", 0.625, 0.625, 0.1298], ["Si", 0.875, 0.875, 0.1298], ["Si", 0.9979, 0.0024, 0.0881], ["Si", 0.254, 0.247, 0.0861], ["Si", 0.0014, 0.4989, 0.0865], ["Si", 0.253, 0.7489, 0.086], ["Si", 0.5015, 0.9984, 0.084], ["Si", 0.7511, 0.2506, 0.0849], ["Si", 0.5041, 0.4977, 0.0859], ["Si", 0.746, 0.7542, 0.0868], ["Si", 0.1252, 0.3705, 0.0437], ["Si", 0.3813, 0.1265, 0.0395], ["Si", 0.1218, 0.8761, 0.0464], ["Si", 0.3823, 0.6263, 0.0422], ["Si", 0.6311, 0.3768, 0.0397], ["Si", 0.8812, 0.1282, 0.0424], ["Si", 0.6255, 0.8744, 0.0385], ["Si", 0.8778, 0.6323, 0.0465], ["Si", 0.0315, 0.2238, 0.9983], ["Si", 0.2276, 0.0143, 0.0044], ["Si", 0.9757, 0.7785, 0.0032], ["Si", 0.2695, 0.4802, 0.0047], ["Si", 0.48, 0.2803, 0.9961], ["Si", 0.7761, 0.9871, 0.0002], ["Si", 0.533, 0.7148, 0.9961], ["Si", 0.7512, 0.5238, 0.0014], ["O", 0.3243, 0.7758, 0.5999], ["Ti", 0.8917, 0.8452, 0.5088], ["O", 0.5454, 0.2844, 0.8489], ["O", 0.9643, 0.6509, 0.6927], ["O", 0.1738, 0.034, 0.6215], ["O", 0.9071, 0.5425, 0.7881], ["O", 0.1748, 0.9079, 0.8152], ["Ta", 0.0465, 0.8431, 0.7879], ["O", 0.7044, 0.6671, 0.8484], ["O", 0.5375, 0.5333, 0.8964], ["Ti", 0.2356, 0.0647, 0.8381], ["O", 0.1732, 0.4304, 0.8108], ["Ti", 0.6428, 0.0002, 0.9101], ["O", 0.0544, 0.893, 0.7311], ["O", 0.9596, 0.9605, 0.4741], ["O", 0.0158, 0.5142, 0.8997], ["O", 0.6454, 0.6201, 0.9825], ["O", 0.5035, 0.1381, 0.6927], ["Ti", 0.2701, 0.0207, 0.5746], ["Ta", 0.8868, 0.8029, 0.6795], ["Ti", 0.7482, 0.5717, 0.8012], ["O", 0.2923, 0.2266, 0.8387], ["O", 0.9783, 0.9252, 0.6541], ["Ta", 0.5751, 0.3638, 0.899], ["O", 0.0778, 0.1276, 0.7016], ["Ti", 0.8003, 0.8698, 0.8469], ["O", 0.1981, 0.7252, 0.4735], ["O", 0.9863, 0.2815, 0.9531], ["O", 0.1192, 0.6856, 0.7792], ["O", 0.03, 0.7193, 0.9594], ["O", 0.3655, 0.0295, 0.7938], ["O", 0.7364, 0.1837, 0.4706], ["Ta", 0.5065, 0.9315, 0.8106], ["O", 0.203, 0.8096, 0.6727], ["O", 0.962, 0.4793, 0.6263], ["O", 0.9151, 0.2862, 0.8658], ["Ta", 0.324, 0.6916, 0.6568], ["O", 0.4699, 0.2581, 0.7716], ["Ti", 0.1206, 0.6248, 0.9253], ["O", 0.0213, 0.3762, 0.5601], ["O", 0.6981, 0.4258, 0.8159], ["O", 0.7677, 0.3132, 0.636], ["O", 0.2505, 0.2396, 0.7514], ["O", 0.2085, 0.5342, 0.9611], ["O", 0.4767, 0.7961, 0.8666], ["O", 0.1103, 0.4508, 0.7294], ["O", 0.52, 0.2572, 0.5382], ["O", 0.7293, 0.0558, 0.957], ["O", 0.8764, 0.8808, 0.9868], ["Ti", 0.8507, 0.3626, 0.5838], ["Ta", 0.7797, 0.2708, 0.6938], ["O", 0.3752, 0.8803, 0.4502], ["O", 0.6427, 0.9719, 0.6414], ["O", 0.44, 0.5902, 0.6227], ["Ti", 0.6312, 0.2853, 0.7926], ["O", 0.4538, 0.4337, 0.482], ["Ta", 0.4813, 0.9885, 0.6588], ["O", 0.7674, 0.7762, 0.479], ["O", 0.4417, 0.7749, 0.7857], ["O", 0.6142, 0.6097, 0.4519], ["O", 0.3085, 0.9864, 0.8807], ["O", 0.737, 0.3579, 0.9062], ["O", 0.9333, 0.3392, 0.7024], ["O", 0.5321, 0.0553, 0.4804], ["O", 0.4158, 0.0185, 0.6059], ["Ta", 0.9173, 0.1524, 0.8315], ["O", 0.1356, 0.5887, 0.5614], ["O", 0.2122, 0.8965, 0.5403], ["Ti", 0.4058, 0.1239, 0.7396], ["O", 0.7861, 0.1068, 0.712], ["O", 0.6845, 0.8773, 0.8037], ["O", 0.5658, 0.0145, 0.7587], ["O", 0.8478, 0.8898, 0.5608], ["Ta", 0.4642, 0.6215, 0.7612], ["O", 0.2942, 0.158, 0.5432], ["Ti", 0.3109, 0.3357, 0.7972], ["O", 0.4092, 0.4919, 0.7933], ["Ti", 0.0774, 0.2623, 0.7326], ["O", 0.7846, 0.8612, 0.724], ["O", 0.8685, 0.3646, 0.4422], ["O", 0.7729, 0.2537, 0.5516], ["O", 0.2566, 0.2943, 0.4736], ["O", 0.703, 0.8397, 0.9005], ["O", 0.6362, 0.6096, 0.7582], ["Ta", 0.1408, 0.9748, 0.6779], ["O", 0.5634, 0.0272, 0.8553], ["O", 0.24, 0.7347, 0.9043], ["O", 0.8287, 0.5069, 0.5522], ["O", 0.371, 0.381, 0.9883], ["O", 0.5948, 0.7796, 0.5737], ["O", 0.993, 0.2257, 0.7799], ["Ti", 0.0418, 0.5075, 0.6739], ["O", 0.4487, 0.8237, 0.6724], ["Ti", 0.4521, 0.6897, 0.5772], ["Ti", 0.7523, 0.9973, 0.7566], ["O", 0.1852, 0.5727, 0.6463], ["O", 0.7472, 0.1646, 0.7978], ["O", 0.9946, 0.7174, 0.5209], ["O", 0.026, 0.5032, 0.4757], ["O", 0.2771, 0.924, 0.9658], ["O", 0.819, 0.0284, 0.8674], ["O", 0.3794, 0.6129, 0.7103], ["O", 0.4794, 0.7391, 0.9471], ["Ti", 0.2138, 0.7309, 0.5309], ["O", 0.1319, 0.1169, 0.9851], ["O", 0.8981, 0.9769, 0.7915], ["O", 0.8399, 0.4813, 0.963], ["O", 0.6575, 0.0231, 0.5578], ["O", 0.0722, 0.0949, 0.8491], ["O", 0.7831, 0.7722, 0.6355], ["Ti", 0.9113, 0.3906, 0.918], ["O", 0.3672, 0.664, 0.5284], ["O", 0.3085, 0.0216, 0.701], ["O", 0.5032, 0.9674, 0.9341], ["O", 0.1468, 0.3446, 0.646], ["O", 0.2932, 0.4013, 0.5652], ["O", 0.6786, 0.3392, 0.7347], ["Ta", 0.6438, 0.1497, 0.5208], ["Ti", 0.5891, 0.6981, 0.891], ["Ti", 0.1537, 0.4316, 0.6011], ["O", 0.935, 0.7832, 0.8339], ["Ta", 0.9885, 0.5422, 0.5317], ["O", 0.5231, 0.2617, 0.9458], ["Ti", 0.0732, 0.5263, 0.7798], ["Ta", 0.3609, 0.3135, 0.5212], ["O", 0.1169, 0.1231, 0.4448], ["Ti", 0.7059, 0.884, 0.5936], ["Ta", 0.3573, 0.8586, 0.9182]]}, "definitions": "The barrier for holes is the channel's valence edge less the insulator's, and that for electrons is the insulator's conduction edge less the channel's. By our own rule, the glass's valence edge passes over one filled level for every 20 anions, which in oxides usually puts it 0.2 to 0.7 eV under the highest, and with nitrogen can put it further. Its conduction edge passes over up to as many empty levels that are spread over fewer than ten atoms.", "notes_on_the_results": {"why_null": "Most of this design's stacks have no gap, so charge can cross their interfaces and pin the line-up. The mean barriers are left null, as are those of each stack with no gap."}, "run_times": ["r²SCAN and HSE06 on the channel's crystal in our DFT code (8 atoms): 26 s on 16 vCPUs (Intel Xeon).", "melt, quench and vibrations of the glass with PET-MAD, 6 runs (96 atoms): 2,387 to 5,076 s each on 4 vCPUs (AMD EPYC).", "r²SCAN relaxation of the glass in our DFT code, 6 runs (96 atoms): 138 to 1,057 s each on 16 vCPUs (AMD EPYC, Intel Xeon).", "levels of the glass in our DFT code, once with HSE06 and twice with dielectric-dependent PBE0, 6 runs (96 atoms): 223 to 655 s each on 16 vCPUs (AMD EPYC, Intel Xeon).", "melt and quench of the insulator on the channel with PET-MAD, 10 runs (216 atoms): 521 to 1,185 s each on 16 vCPUs (AMD EPYC, Intel Xeon).", "r²SCAN relaxation of the stack in our DFT code, 10 runs (216 atoms): 152 to 399 s each on 16 vCPUs (AMD EPYC, Intel Xeon)."]}